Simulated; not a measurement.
{"property": "adsorption energy", "adsorbate": "iPrNH2", "adsorbate_name": "isopropylamine", "adsorbate_formula": "C3H9N", "surface": "bare Cu(111)", "series": ["Adsorption of ammonia and the primary amines, RNH2, on bare Cu(111), changing the group R", "Adsorption of iPrNH2 on the metals, nitrides and oxides that meet in selective deposition, changing the surface"], "definition": "The energy of the slab with one adsorbate, less those of the relaxed clean slab and the free adsorbate, so that a negative one means binding. It has no zero-point, thermal or spin–orbit term.", "method": "Plane-wave PAW DFT, with a dipole correction and Gaussian smearing of 0.2 eV, extrapolated to none. r²SCAN+rVV10 relaxed the slabs at a cutoff of 570 eV with a shifted 2×2 mesh, and their energies are single points with a shifted 4×4 mesh. rev-vdW-DF2 and vdW-DF2 each relaxed the lowest structure and its references again, with no search of its own (so a looser form may be lower in it) and with the slab scaled to its own lattice, at 510 eV (570 for vdW-DF2). The free adsorbate is in a box, at Γ with 0.01 eV of smearing, relaxed from a conformer that the learned potential OrbMol chose. The DFT code's cutoffs are the middle of a smooth edge, and its single points have its search for lower electronic states. The slab's runs have no spin.", "slab": "The slab was cut from the bulk crystal, with 4 atomic layers. The lowest 2 are held at the bulk's places. Its cell has 64 Cu, and one adsorbate on one side, which is 1.14 per nm².", "search": "The learned potential PET-MAD with D3 and another learned potential proposed poses from 240 starts and 48 further moves. DFT took a few steps in 9 trials, and went on to relax 3. The search was for the whole molecule, and didn't look for its reactions, whose products may lie much lower. Starts were put in contact, so a barrier may lie between the gas and a structure here.", "known_errors": "Against 16 measured energies of NH₃ and small organic molecules on Cu, Ag, Au and Pt, r²SCAN+rVV10 failed our check. It missed them by 0.22 eV on average (31% of their mean), always binding too strongly, and changes between like cases by 0.22 eV (42%). The other methods' errors in the energies were 11% in rev-vdW-DF2, 34% in vdW-DF2 and 55% in RPBE (4 cases). Against the RPA on its own structures, on Cu, Ru, Mo and TiN, r²SCAN+rVV10 bound molecules more strongly by 0.42 eV on average (44%, in 38 cases), and atoms and radicals by 0.45 eV (12%, in 17). rev-vdW-DF2 did so by 21% and 13%. In 70 random cases, two searches that were at least as thorough as this one differed by over 0.05 eV in five (by up to 1.2 eV, or about 50%), and in a sixth only one of them found a minimum with the molecule whole. So a lower structure is missed in a few per cent or more. In 25 cases, 1.3 to 2 times the area moved the energy by 0.02 eV on average (1%), and 0.19 at most. On ten metallic faces two more held layers moved CO's and O's energies by 0.06 eV on average (2%), and by 0.13 at most.", "adsorption_energy_eV": {"r²SCAN+rVV10": -1.08, "rev-vdW-DF2": -0.9, "vdW-DF2": -0.66}, "agreement": "The 3 functionals agree on the sign. They span 0.42 eV, or 39% of r²SCAN+rVV10's value.", "log10_of_the_desorption_rate_per_s": {"about": "Only an estimate, which takes the binding energy for the barrier. Its prefactor of 1e16 per second is assumed, and could be off by two or three powers of ten. Each 0.1 eV of error in the energy is about another, and r²SCAN+rVV10 mostly binds too strongly, so the true rate is probably higher, and may lie outside the range. A reaction may come first.", "150 °C": {"r²SCAN+rVV10": 3, "range_over_the_functionals": [3, 8]}, "300 °C": {"r²SCAN+rVV10": 7, "range_over_the_functionals": [7, 10]}}, "in_r²SCAN+rVV10": {"geometry": {"about": "A bond here is a distance within 0.4 Å of the sum of two covalent radii, or 0.3 Å with H.", "binding": "Its N is bonded to 1 Cu of the surface.", "bonds_to_the_surface": {"adsorbate N (which had bonds to 1 C and 2 H) to surface Cu": {"ang": [2.08], "bond_index_ICOBI": [0.2]}}, "height_of_its_lowest_N_over_the_outermost_Cu_ang": 2.24, "its_most_changed_bonds_free_and_adsorbed_ang": {"C–N": [[1.467, 1.49]]}, "angles_free_and_adsorbed_deg": {"at its bonded N": [[106.7, 110.3, 110.3], [105.8, 109.3, 109.7]]}, "largest_move_in_the_slab_but_for_H_ang": {"Cu": 0.17}, "shortest_distance_to_its_periodic_images_ang": 6.39}, "parts_of_the_energy_eV": {"straining_the_slab": 0.08, "straining_the_adsorbate": 0.05, "between_its_periodic_images_without_the_slab": 0.0, "joining_the_two_in_those_shapes": -1.21}, "rVV10's_term_within_the_whole_eV": -0.35, "bader_charges_e": {"net_on_the_adsorbate's_atoms": 0.08, "at_its_closest_bonds_before_and_after": {"adsorbate N (which had bonds to 1 C and 2 H)": [-1.04, -1.06], "surface Cu": [-0.03, 0.17]}}, "dipole_of_the_free_adsorbate_debye": 1.24, "work_function_clean_and_covered_eV": [4.93, 3.67], "d_band_centre_of_the_clean_site_from_the_fermi_level_eV": {"Cu": -2.6}, "other_relaxed_structures": [{"binding": "1 of its H is bonded to 1 Cu of the surface.", "closest_bonds": ["adsorbate H (which had bonds to 1 C) to surface Cu, 1.89 Å"], "energy_from_the_same_zero_eV": -0.63}], "structure": {"about": "In Å, from the slab's nearest atom, with z along the outward normal.", "cell_ang": [[10.07, 0.0, 0.0], [-5.035, 8.721, 0.0], [0.0, 0.0, 27.0]], "adsorbate": ["C 0.01 -1.31 4.20", "C 0.70 -0.92 2.90", "C 2.02 -0.21 3.13", "N -0.19 -0.04 2.08", "H -0.93 -1.83 4.00", "H 0.65 -1.98 4.78", "H -0.20 -0.43 4.81", "H 0.87 -1.82 2.30", "H 2.71 -0.86 3.66", "H 1.87 0.69 3.74", "H 2.48 0.09 2.19", "H -1.16 -0.34 2.19", "H -0.14 0.91 2.42"], "nearest_atoms_of_the_slab": ["Cu 0.00 0.00 0.00", "Cu 2.53 0.00 -0.19", "Cu 1.27 -2.21 -0.19", "Cu -2.56 0.00 -0.20", "Cu -1.29 -2.20 -0.19", "Cu -1.28 2.20 -0.19", "Cu 1.26 2.20 -0.19", "Cu 3.77 2.18 -0.17", "Cu 5.03 0.00 -0.16", "Cu 3.77 -2.19 -0.17", "Cu -0.01 -4.36 -0.17", "Cu 2.51 -4.36 -0.16"]}}, "as_the_other_functionals_relaxed_it": {"rev-vdW-DF2": {"lattice_longer_by_percent": 1.3, "bond_from_its_N_to_Cu_ang": 2.11}, "vdW-DF2": {"lattice_longer_by_percent": 5.4, "bond_from_its_N_to_Cu_ang": 2.22}}, "orbital_levels_from_the_vacuum_eV": {"about": "An empty level within 1.2 eV of the vacuum is left out.", "r²SCAN+rVV10": {"free_adsorbate": {"highest_filled": -5.72}}}, "runs_below": "They are those on the slab with its adsorbate, and any that ran out of memory. The references' had like inputs, and are left out with their warnings. The first steps were stopped after six on purpose, which the DFT code can call a failure.", "run_times": ["relaxations with a learned potential, and not DFT (77 atoms): 16 s on one shared H100.", "search for poses with the learned potential PET-MAD-S 1.6.0 and D3 (77 atoms): 919 s on 16 vCPUs (Intel Xeon).", "r²SCAN+rVV10 first steps from several poses in the DFT code, 3 runs (77 atoms): 266 to 1,218 s each on 8 vCPUs (AMD EPYC, Intel Xeon).", "r²SCAN+rVV10 relaxation, 3 runs (77 atoms): 59 to 798 s each on 8 vCPUs (AMD EPYC, Intel Xeon).", "r²SCAN+rVV10 single point, 4 runs (77 atoms): 335 to 632 s each on 16 vCPUs (AMD EPYC, Intel Xeon).", "rev-vdW-DF2 relaxation (77 atoms): 433 s on 8 vCPUs (AMD EPYC).", "rev-vdW-DF2 single point (77 atoms): 84 s on 16 vCPUs (AMD EPYC).", "vdW-DF2 relaxation (77 atoms): 646 s on 8 vCPUs (AMD EPYC).", "vdW-DF2 single point (77 atoms): 74 s on 16 vCPUs (AMD EPYC)."]}